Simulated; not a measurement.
{"formula": "Pd5Pt4Zn", "space_group": "Pmmm", "property": "relaxed structure and formation energy", "method": {"name": "r²SCAN", "program": "dft", "known_error": "On alloys and other crystals with few anions or none in our tests, it missed measured formation enthalpies by 0.05 eV per atom and volumes by 1.5% on average. Its competing phases and elements may have used any of our builds. Put on one zero, their energies agreed within 0.13 meV per atom in nine of ten, but about one magnetic run in fifty ended in another state."}, "notes": ["A learned potential took the relaxation's first steps, and DFT finished it. No distortion of lower symmetry was looked for, except any that an order of spins or orbitals brings, so the crystal may be unstable against one.", "The values with spin–orbit coupling rest on a further run, with no atom moved and the spins started along c. All the others leave it out.", "The hull is built from a list of measured and predicted phases of these elements, in the same method. Most of those were relaxed by a learned potential and then loosely by DFT, which in a few left the potential's cell as it was.", "In our tests the cohesive energies of 22 transition metals missed by 0.4 eV per atom on average, and a compound carries its elements' errors in proportion.", "The states at the Fermi level are averaged over about 0.1 eV.", "A label such as Pd1 counts that element's sites, in the structure's order.", "The formation energy is relative to fcc Pd (ferromagnetic in r²SCAN, unlike the real metal; the moments lower that metal by about 10 meV per Pd atom), fcc Pt and hcp Zn.", "Our list of phases has no other structure of this formula, so none was compared."], "caution": "Some of these results are doubtful; see the notes after them.", "structure": {"cell": {"a": 2.768, "b": 3.877, "c": 13.877}, "sites": [["Pd", "1a", 0, 0, 0], ["Pd", "2q", 0, 0, 0.2023], ["Pd", "2q", 0, 0, 0.4038], ["Pt", "2t", 0.5, 0.5, 0.1003], ["Pt", "2t", 0.5, 0.5, 0.3029], ["Zn", "1h", 0.5, 0.5, 0.5]], "relaxed_in": "r²SCAN", "before_relaxation": {"source": "a calculated one from the Alexandria database", "space_group": "Pmmm", "cell": {"a": 2.787, "b": 3.913, "c": 14.035}, "sites": [["Pd", "1a", 0, 0, 0], ["Pd", "2q", 0, 0, 0.2018], ["Pd", "2q", 0, 0, 0.4034], ["Pt", "2t", 0.5, 0.5, 0.1003], ["Pt", "2t", 0.5, 0.5, 0.3025], ["Zn", "1h", 0.5, 0.5, 0.5]]}}, "values": {"formation_energy_eV_per_atom": -0.142, "energy_above_hull_meV_per_atom": 35, "cohesive_energy_eV_per_atom": 4.61, "band_gap_eV": 0.0, "states_at_fermi_level_per_eV_per_atom": 1.37, "unenhanced_sommerfeld_coefficient_mJ_per_K2_per_mol_of_atoms": 3.23, "density_g_per_cm3": 15.36, "volume_Å3_per_atom": 14.89, "magnetic_order": "ferromagnetic", "kind_of_order_is_decided_in_this_method": false, "net_moment_μB_per_formula_unit": 1.07, "formation_energy_with_spin_orbit_eV_per_atom": -0.147, "band_gap_with_spin_orbit_eV": 0.0, "dimensions_of_bonding": 3, "is_polar": false, "nearest_neighbours_Å": {"Pd–Pd": 2.67, "Pd–Zn": 2.73, "Pt–Zn": 2.74, "Pd–Pt": 2.76}, "neighbours": {"Pd1": "8 Pt at 2.76 Å and 4 Pd (2 at 2.77 and 2 at 2.81 Å) [cuboctahedron]", "Pd2": "8 Pt (4 at 2.76 and 4 at 2.77 Å) and 4 Pd (2 at 2.77, 1 at 2.80 and 1 at 2.81 Å) [cuboctahedron]", "Pd3": "4 Pd (1 at 2.67, 2 at 2.77 and 1 at 2.80 Å), 4 Zn at 2.73 Å and 4 Pt at 2.76 Å [cuboctahedron]", "Pt1": "8 Pd (4 at 2.76 and 4 at 2.77 Å) and 4 Pt (2 at 2.77, 1 at 2.78 and 1 at 2.81 Å) [cuboctahedron]", "Pt2": "1 Zn at 2.74 Å, 8 Pd at 2.76 Å and 3 Pt (2 at 2.77 and 1 at 2.81 Å) [cuboctahedron]", "Zn": "8 Pd at 2.73 Å, 2 Pt at 2.74 Å and 2 Zn at 2.77 Å [cuboctahedron]"}, "lowest_mixture_of_other_formulas": [{"formula": "Pd2Pt5Zn", "space_group": "I4/mmm", "share_of_atoms": 0.4, "formation_energy_eV_per_atom": -0.222, "structure_is_from": "Alexandria"}, {"formula": "Pd6PtZn", "space_group": "Fm-3m", "share_of_atoms": 0.4, "formation_energy_eV_per_atom": -0.2, "structure_is_by_analogy": true}, {"formula": "PdPt", "space_group": "R-3m", "share_of_atoms": 0.2, "formation_energy_eV_per_atom": -0.04, "structure_is_from": "the Materials Project"}], "energy_above_that_mixture_meV_per_atom": 35}, "notes_on_the_results": {"notes": ["The magnetic order is undecided, since the lowest states are too close to rank with confidence. DFT often gives a metal weak moments that the real one lacks, so this one's may not be real.", "Its states at the Fermi level have no value with spin–orbit coupling, since the ground state and the further runs with it and without it don't all have the same net moment, which may or may not be the coupling's doing."]}, "run_times": {"relaxation_and_ground_state": ["The learned potential PET-MAD, first guess at the structure, which DFT may not use (10 atoms): 12 s on 4 vCPUs (Intel Xeon).", "r²SCAN single point, 8 runs (10 atoms): from 11 s (216 k-points, light settings) to 42 s (216 k-points, spin-polarised, light settings) on 4 vCPUs (AMD EPYC), summing to 3.1 min.", "r²SCAN single point, 15 runs (spin-polarised): from 22 s (20 atoms, 108 k-points, light settings) to 75 s (20 atoms, 112 k-points, light settings) on 16 vCPUs, summing to 11 min.", "r²SCAN relaxation, 2 runs (10 atoms, 252 k-points, spin-polarised, 5 steps): 20 to 21 s each on 16 vCPUs (AMD EPYC).", "r²SCAN single point with band energies (10 atoms, 594 k-points, bands at 296 k-points, spin-polarised): 34 s on 16 vCPUs (AMD EPYC).", "r²SCAN single point with density of states, 2 runs (10 atoms, 144 k-points, 1,152-point k-mesh for the density of states, spin-polarised): 24 to 28 s each on 16 vCPUs (AMD EPYC).", "r²SCAN+SOC single point with density of states (10 atoms, 144 k-points, 1,152-point k-mesh for the density of states): 58 s on 16 vCPUs (AMD EPYC).", "Together these used 4.0 vCPU-hours."]}}